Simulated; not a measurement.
{"formula": "Nb3Ir", "space_group": "Pm-3n", "property": "sound speeds, the Debye temperature, and rough estimates of the thermal conductivity", "method": {"name": "Christoffel's equation for sound, starting from the crystal as relaxed in optB86b-vdW", "program": "VASP 6.6.1", "run_in": "optB86b-vdW", "by_quantity": ["Debye temperature, longitudinal speed of sound, transverse speed of sound: optB86b-vdW, from the elastic constants"], "in_general": "The elastic constants, from strained cells in the ground state's own method, give the speeds and the Debye temperature. Cahill's model gives the conductivity of a glass, and Slack's formula a rough one for the crystal, with no scattering calculated and the anharmonicity guessed from Poisson's ratio. In our test on 51 measured crystals, with r²SCAN's elastic constants, Slack's was typically off by a factor of 2.6, either way. The ground state's own program gives the stresses. Our own scripts fit the elastic constants to them, and apply the published formulas."}, "values": {"longitudinal_sound_speed_of_a_polycrystal_in_km/s": 5.67, "shear_sound_speed_of_a_polycrystal_in_km/s": 3.01, "Debye_mean_of_the_sound_speeds_in_km/s": 3.33, "highest_sound_speed_in_any_direction_in_km/s": 6.19, "lowest_sound_speed_in_any_direction_in_km/s": 2.61, "acoustic_impedance_of_a_polycrystal_in_MRayl": 65.4, "Debye_temperature_from_the_elastic_constants_in_K": 386, "least_lattice_thermal_conductivity_at_300_K_by_Cahill's_model_in_W/(m_K)": 0.88, "lattice_thermal_conductivity_at_300_K_by_Slack's_formula_in_W/(m_K)": null}, "structure": {"cell": {"a": 5.137}, "sites": [["Nb", "6c", 0.25, 0, 0.5], ["Ir", "2a", 0, 0, 0]], "relaxed_in": "optB86b-vdW", "starting_structure": "a measured one from the Crystallography Open Database"}, "notes_on_the_results": {"notes": ["Sound, from the elastic constants by VASP's optB86b-vdW: in a polycrystal 5.67 km/s lengthwise and 3.01 in shear, from a bulk modulus of 232 GPa, a shear modulus of 105 GPa and a density of 11.54 g/cm³. Its acoustic impedance is 65.4 MRayl.", "The three waves' speeds in km/s are 6.19, 2.61 and 2.61 along a. Over all directions they range from 2.61 to 6.19.", "Debye temperature: 386 K, from a mean speed of 3.33 km/s, which is over the single crystal's directions and weights the slowest waves most.", "Cahill's model gives 0.88 W/(m K) at 300 K for the conductivity that its lattice would have as a glass, which is roughly the least that it could have.", "In optB86b-vdW it is a metal, whose electrons carry and scatter heat, so Slack's estimate is left out."]}, "run_times": {"this_calculation": ["The learned potential PET-OMat, finite-difference Hessian to precondition DFT's relaxation, 2 runs (8 atoms): 7 s each on 4 vCPUs (Intel Xeon).", "VASP, optB86b-vdW relaxation in a fixed cell for the elastic constants, 2 runs (8 atoms, 13×13×13 k-mesh, 3 steps): 11 to 17 min each on 16 vCPUs.", "Together these used 7.6 vCPU-hours."]}}